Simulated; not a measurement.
{"formula": "SiO2", "space_group": "Fd-3m", "property": "band gap's change with temperature", "method": {"name": "the non-adiabatic theory of Allen, Heine and Cardona, with r²SCAN's electrons and harmonic phonons from displaced atoms in a supercell", "program": "VASP 6.6.1, with our DFT code for the Born charges and the electronic permittivity; phonopy 4.13.0 to test the phonons; and our own scripts for the force constants", "known_error": "In our tests on tetrahedral group IV, III–V and II–VI semiconductors, 12 slopes near 300 K were typically 12% off measurement, mostly too gentle, and 15 zero-point shifts 40% off (most against the values in Miglio et al., arXiv:2011.12765), mostly too large in size, but other crystals may err far more: in LiH the method missed nearly all of the gap's measured fall from 0 to 300 K."}, "notes": ["The remaining notes are on the crystal's structure and ground state.", "The gap in r²SCAN is typically 20 to 30% too narrow, by our tests."], "caution": "The crystal's structure or ground state is in some doubt; see the notes after the results.", "values": {"slope_at_300_K_meV_per_K": null, "zero_point_shift_meV": null, "shift_at_300_K_meV": null}, "structure": {"origin_choice": 2, "cell": {"a": 7.401}, "sites": [["Si", "8a", 0.125, 0.125, 0.125], ["O", "16c", 0, 0, 0]], "relaxed_in": "r²SCAN", "starting_structure": "a calculated one from the Materials Project"}, "ground_state": {"method": "r²SCAN", "program": "our DFT code", "energy_above_hull_meV_per_atom": 25, "band_gap_eV": 6.05, "magnetic_order": "none"}, "notes_on_the_results": {"notes": ["No shift is given. In r²SCAN it has an imaginary phonon, of 10i meV, away from Γ, so there are no harmonic vibrations to average over. That phonon's wave vector is (0.5, 0.5, 0.5), in the reciprocal axes of the cell that is given. Anharmonicity, which is left out, may still hold a warm crystal in this structure.", "The remaining notes are on the crystal's structure and ground state.", "The crystal lies 25 meV per atom above another structure of this formula, a measured one (COD 9005017) in space group P3_221."]}, "run_times": {"this_property": ["Our DFT code, r²SCAN single point (6 atoms, 5×5×5 k-mesh): 4 s on 4 vCPUs (AMD EPYC).", "Our DFT code, r²SCAN DFPT permittivity and Born charges with their ground state (6 atoms, 5×5×5 k-mesh, further k-points of its own for the field's response): 9 s on 4 vCPUs (AMD EPYC).", "The learned potential PET-OMAD, relaxation, and quasi-harmonic phonons in supercells (6-atom unit cell): 50 s on 4 vCPUs (AMD EPYC).", "The learned potential PET-MAD, relaxation, and quasi-harmonic phonons in supercells (6-atom unit cell): 59 s on 4 vCPUs (AMD EPYC)."]}}